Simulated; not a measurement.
{"formula": "VAs", "space_group": "Cmcm", "property": "magnetocrystalline anisotropy and orbital moments", "method": {"name": "r²SCAN with spin–orbit coupling, in the projected form, by second variation, summed by tetrahedra, without the spins' canting", "program": "dft", "known_error": "On 20 ferromagnetic metals in our tests, given their measured structures and orders, it had the measured easy direction for 16 and the anisotropy constant within a factor of two for 10, but another order can reverse its sign. r²SCAN has no unique form for spins that can tilt. On 60 random magnets with small cells, in the DFT code but with smearing, older PAW data and coarser k-meshes, the spin–orbit part in its multicollinear form, which we trust less, differed from the projected form's by a median of 21%, and had the other sign for 6."}, "notes": ["In the calculated order, spins are opposed in all of the V2–V2 pairs at 2.91 Å and in all of the V1–V2 pairs at 2.94 Å. An element's sites are numbered as they come in the structure. The real crystal's pattern can be another.", "The anisotropy is for 0 K, and includes the dipolar energy. We haven't tested the orbital moments against measurements.", "The remaining notes are on the crystal's structure and ground state.", "r²SCAN can give a metal moments that are too large, or that the real one lacks, and can choose the wrong order."], "structure": {"cell": {"a": 3.324, "b": 8.936, "c": 11.975}, "sites": [["V", "4c", 0, 0.1228, 0.25], ["V", "8f", 0, 0.4282, 0.1091], ["As", "4c", 0, 0.8327, 0.25], ["As", "8f", 0, 0.1416, 0.0466]], "relaxed_in": "r²SCAN", "starting_structure": "a calculated one from the Alexandria database"}, "values": {"anisotropy_constant_MJ_per_m3": 0.025, "anisotropy_energy_meV_per_magnetic_atom": 0.0046, "easy_axis": "a", "hard_axis": "b", "direction_is_clear_of_the_k_point_error": false, "orbital_moments_μB": {"spins along a": {"V1": -0.011, "V2": -0.006}, "spins along c": {"V1": -0.012, "V2": -0.011}}}, "ground_state": {"method": "r²SCAN", "program": "dft", "energy_above_hull_meV_per_atom": 128, "magnetic_order": "antiferromagnetic"}, "notes_on_the_results": {"notes": ["Spin–orbit coupling is added to the collinear state by second variation. In r²SCAN the spin moments within atomic spheres are V1 ±1.16, V2 ±0.75 μB.", "The easiest direction comes out as a. Spins along c cost 0.0046 meV per magnetic atom more, and along b, the hardest, 0.0267. The barrier between the first two is K = 0.0247 MJ/m³, to within about 0.0254 from the k-points and how they are summed. K is too near its error, so which direction is easier isn't settled.", "In meV per magnetic atom, the energy along c less that along a is made of +0.0049 from spin–orbit coupling in second variation with smearing, −0.0040 from removing the smearing and +0.0037 from the dipolar fields between the atoms (without a sample's shape). Half the change in each element's spin–orbit energy is V +0.0000, As +0.0055. That splits what two elements cause together equally between them, and would add up to the first part if second order were exact. The shares leave out what removing the smearing adds, so they are at best a rough guide to which element causes the anisotropy.", "Orbital moments are means over a site's atoms, projected on orthogonalised (Löwdin) atomic orbitals, in second variation, and positive where parallel to the atom's spin.", "The dipolar part is summed over the spin density of the run without spin–orbit coupling. It leaves out each atom's field on itself, taking an atom to be all the points that lie nearest to it. With touching spheres as the atoms, it would be +0.0039 meV per magnetic atom, in place of +0.0037.", "In its projected form, r²SCAN sees the spin density only along the direction that is being tested, so a tilt of the spins away from that direction has no exchange field. Symmetry lets the spins cant when they lie along some of these directions. The projected form leaves out the energy of that canting, which can exceed the whole anisotropy, and reverse its sign.", "The finest k-mesh has 2,592 points. The directions' energies are summed on it by tetrahedra, which have no smearing but converge more slowly with the k-mesh. The density, the spin and orbital moments and the elements' shares have a Gaussian smearing of 0.1 eV. The PAW data and the cutoff, of 429 eV, are the defaults of the DFT code.", "The remaining notes are on the crystal's structure and ground state.", "The crystal lies 128 meV per atom above another structure of this formula, one from the Materials Project in space group Cmcm too but 10% larger in volume."]}, "run_times": {"this_property": ["r²SCAN single point (12 atoms, 324 k-points, spin-polarised): 26 s on 8 vCPUs (Intel Xeon).", "NumPy and SciPy, dipolar sum over the spin density: 4 s on 8 vCPUs (Intel Xeon).", "r²SCAN single point with force-theorem magnetic anisotropy, continued from the converged state (12 atoms, 324 k-points, 2,592-point k-mesh for the non-self-consistent bands, spin-polarised): 4.8 min on 8 vCPUs (Intel Xeon).", "Together these used 43 vCPU-minutes."]}}